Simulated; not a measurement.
{"formula": "CoIr5", "space_group": "C2/m", "property": "orbital make-up of the electronic states", "method": {"name": "r²SCAN, with Löwdin's projections of the states", "program": "our DFT code", "known_error": "In our tests on 61 crystals, our DFT code and VASP agreed within 0.05 eV on a centre and 1 point on a share nine times in ten, but another choice of orbitals often changes a share by 10 to 60% of itself, and typically moves a centre by 0.1 eV, or by 0.3 for an early metal's d and 0.7 for a metal's p."}, "notes": ["Our DFT code projects the states on free atoms' orbitals, made orthogonal by Löwdin's method, and our own script averages over energy, so counts and shares are approximate.", "A shell's centre is the mean energy of the middle 80% of its filled states, over all its element's atoms, and its marks are the means around their 10% and 90% points. Its count includes its share of the bonds, so a formally empty shell has one too.", "Energies are from the Fermi level, and states are counted down to −12 eV. A shell may have gaps between its marks, so its centre is a mean and needn't be a level. Weight in a distant band can pull a mark far out, and the centre too.", "Densities of states are of both spins, and are converged to about 5%, except beside narrow peaks and in dips. Those at the Fermi level are averaged over about 0.1 eV, so beside a steep edge they take in its tail.", "The rest of the states lies in shells that aren't named, such as most elements' outer s, or in no orbital, as between the atoms. Most metals' empty p shells aren't projected on, so their neighbours' counts and shares take in part of that weight.", "These states are calculated without spin–orbit coupling, which would split Ir 5d.", "The remaining notes are on the crystal's structure and ground state.", "r²SCAN puts the magnetic metals Cr, Fe and Co too low in energy beside many of their compounds, so one that has been made can seem unstable, most of all where that element is among its competing phases.", "r²SCAN can give a metal moments that are too large, or that the real one lacks, and can choose the wrong order."], "values": {"filled_shells": {"Co 3d": {"electrons_per_atom": 7.6, "centre_eV": -2.66, "lower_mark_eV": -5.0, "upper_mark_eV": -0.6}, "Ir 5d": {"electrons_per_atom": 7.9, "centre_eV": -3.88, "lower_mark_eV": -6.8, "upper_mark_eV": -0.9}}, "states_at_the_fermi_level_per_eV_per_atom": 0.89, "mean_states_per_eV_per_atom_in_ranges_from_the_fermi_level": {"−1.5 to 0 eV": 1.06, "−0.3 to 0 eV": 0.91, "0 to 0.3 eV": 0.95, "0 to 1.5 eV": 1.04}, "shares_at_the_fermi_level_percent": {"Ir 5d": 79, "Co 3d": 16, "the rest": 5}, "states_at_the_fermi_level_per_eV_per_atom_of_its_element": {"Co 3d": 0.84, "Ir 5d": 0.84}}, "structure": {"cell": {"a": 11.689, "b": 2.698, "c": 5.383, "beta": 103.24}, "sites": [["Co", "2a", 0, 0, 0], ["Ir", "2c", 0, 0, 0.5], ["Ir", "4i", 0.3343, 0, 0.6705], ["Ir", "4i", 0.3344, 0, 0.1648]], "relaxed_in": "r²SCAN", "starting_structure": "a calculated one from the Alexandria database"}, "ground_state": {"method": "r²SCAN", "program": "our DFT code", "energy_above_hull_meV_per_atom": 16, "magnetic_order": "antiferromagnetic"}, "notes_on_the_results": {"notes": ["Within 1.5 eV of the Fermi level the density of states, per eV and atom and averaged over about 0.1 eV, is highest (1.33) at +1.00 eV. Within 1.5 eV of the Fermi level it is lowest (0.71) at the upper end of that range."]}, "run_times": {"this_property": ["Our DFT code, r²SCAN single point with density of states (12 atoms, 676 k-points, 4,375-point k-mesh for the density of states, spin-polarised): 2.2 min on 16 vCPUs (AMD EPYC)."]}}